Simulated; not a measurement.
{"formula": "MgBeSe2", "space_group": "I-42d", "property": "band gap", "method": {"name": "HSE06, without phonons or spin–orbit coupling, but for the values that name the coupling", "program": "dft", "known_error": "In our tests on 150 semiconductors to which it gave 1 to 4 eV, HSE06 missed the measured gap by 0.3 eV on average, and was up to about 1 eV too narrow in ionic ones."}, "notes": ["The change that spin–orbit coupling makes to the gap is from HSE06 made self-consistent with it.", "In our tests on 16 gaps under 4 eV, HSE06 with the coupling was 0.2 eV narrower than measured on average, and it can be 1 eV narrower in an ionic crystal."], "values": {"band_gap_eV": 3.65, "gap_type": "direct", "valence_top_at": "Γ", "conduction_bottom_at": "Γ", "least_direct_gap_eV": 3.65, "band_gap_with_spin_orbit_eV": 3.52, "least_direct_gap_with_spin_orbit_eV": 3.52}, "structure": {"cell": {"a": 5.644, "c": 10.715}, "sites": [["Mg", "4a", 0, 0, 0], ["Be", "4b", 0, 0, 0.5], ["Se", "8d", 0.2962, 0.25, 0.125]], "relaxed_in": "r²SCAN", "starting_structure": "a calculated one from the Alexandria database"}, "ground_state": {"method": "r²SCAN", "program": "dft", "energy_above_hull_meV_per_atom": 44, "band_gap_eV": 3.26, "magnetic_order": "none"}, "run_times": {"this_property": ["HSE06 single point with band energies (8 atoms, 32 k-points, bands at 1 k-point): 16 s on 16 vCPUs (AMD EPYC).", "r²SCAN+SOC single point with band energies (8 atoms, 32 k-points, with a search for the band edges over many further k-points): 9 s on 16 vCPUs (AMD EPYC).", "HSE06+SOC single point (8 atoms, 32 k-points): 36 s on 16 vCPUs (AMD EPYC).", "Together these used 16 vCPU-minutes."]}}